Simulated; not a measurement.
{"formula": "SnSb4O12", "space_group": "I4/mmm", "property": "electronic permittivity and Born charges", "method": {"name": "HSE06 perturbation theory, with the ions held, on the structure from r²SCAN", "program": "dft", "known_error": "In our tests of HSE06 on 19 crystals without moments, the electronic permittivity was typically 2% from the measured one, and at worst 35% too low."}, "notes": ["The indices and the reflectance, at normal incidence, hold well below the gap and above the vibrations, and the polarisability is by Clausius and Mossotti's relation. A single permittivity is a mean over directions, and the single index and the reflectance follow from the mean electronic permittivity. The principal indices are listed lowest first, and the birefringence is their spread.", "Tensors have x along a and y in the plane of a and b, and a Born tensor is that of the atom at its site's listed position, with a row for each direction of the field. An element's sites are numbered in the structure's order.", "The structure's stability wasn't tested in HSE06.", "The values leave out spin–orbit coupling.", "The remaining notes are on the crystal's structure and ground state.", "The gap of an oxide of Zn, Cd, In or tetravalent Sn in r²SCAN is often half the real one."], "values": {"electronic_permittivity": 3.89, "refractive_index": 1.97, "principal_refractive_indices": [1.945, 1.945, 2.028], "birefringence": 0.083, "reflectance_below_the_gap": 0.107, "electronic_polarisability_Å3_per_formula_unit": 25.4, "electronic_permittivity_tensor": [[3.78, 0, 0], [0, 3.78, 0], [0, 0, 4.11]], "born_charges_e": [{"site": "Sn", "mean": 4.38, "tensor": [[4.09, 0, 0], [0, 4.09, 0], [0, 0, 4.96]]}, {"site": "Sb", "mean": 5.13, "tensor": [[5.02, 0.82, 1.17], [0.82, 5.02, 1.17], [-0.08, -0.08, 5.34]]}, {"site": "O1", "mean": -1.92, "tensor": [[-1.29, -0.18, 0], [-0.18, -1.29, 0], [0, 0, -3.18]]}, {"site": "O2", "mean": -2.15, "tensor": [[-3.19, 0, 0], [0, -1.57, -0.48], [0, -0.44, -1.7]]}]}, "structure": {"cell": {"a": 7.697, "c": 7.314}, "sites": [["Sn", "2a", 0, 0, 0], ["Sb", "8f", 0.25, 0.25, 0.25], ["O", "8h", 0.3061, 0.3061, 0], ["O", "16n", 0, 0.2349, 0.1779]], "relaxed_in": "r²SCAN", "starting_structure": "a calculated one from the Alexandria database"}, "ground_state": {"method": "r²SCAN", "program": "dft", "energy_above_hull_meV_per_atom": 96, "magnetic_order": "none"}, "run_times": {"this_property": ["HSE06 single point (17 atoms, 3×3×3 k-mesh): 15 s on 16 vCPUs (Intel Xeon).", "HSE06 DFPT permittivity and Born charges with their ground state (17 atoms, 3×3×3 k-mesh, further k-points of its own for the field's response): 1.7 min on 16 vCPUs (Intel Xeon).", "Together these used 32 vCPU-minutes."]}}